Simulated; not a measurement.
{"formula": "Ba2Cu(PO4)2", "space_group": "C2/m", "property": "electric field gradients and quadrupole couplings", "method": {"name": "r²SCAN", "program": "dft", "known_error": "In our tests on 74 crystals, none a known magnet or with a U, 83 quadrupole couplings lay typically 10% from the measured ones, but small ones can be far off, and in four salts with nearly degenerate d orbitals Fe's Mössbauer splittings were mostly 1.6 to 3 times too large."}, "notes": ["The gradients are for atoms at rest. Vzz is the tensor's principal value of largest size. A coupling is the size of eQVzz/h, for the isotope's tabulated quadrupole moment Q (Stone, IAEA, INDC(NDS)-0833, 2021). A site's number counts its element's sites in the structure's order.", "The gradients are those of the magnetic state, whose order, uneven filling of the orbitals or slight distortion can give a site a gradient or an asymmetry that the structure's symmetry forbids. Where it makes a site's atoms differ, the largest is given. An NQR line leaves out the hyperfine field of that order, which would split it.", "The remaining notes are on the crystal's structure and ground state.", "r²SCAN can choose the wrong magnetic order, or give one to a crystal that really has none."], "caution": "Some of these results are doubtful; see the notes after them.", "values": {"sites": {"Ba": {"Vzz_1e21_V_per_m2": -5.69, "asymmetry": 0.42, "isotope": "137Ba", "quadrupole_coupling_size_MHz": 32.5, "highest_NQR_line_MHz": 16.7}, "Cu": {"Vzz_1e21_V_per_m2": -6.62, "asymmetry": 0.04, "Vzz_axis": "along c", "isotope": "63Cu", "quadrupole_coupling_size_MHz": 35.2, "highest_NQR_line_MHz": 17.6}, "P": {"Vzz_1e21_V_per_m2": -1.86, "asymmetry": 0.89}, "O1": {"Vzz_1e21_V_per_m2": 7.54, "asymmetry": 0.01, "isotope": "17O", "quadrupole_coupling_size_MHz": 4.67, "highest_NQR_line_MHz": 1.4}, "O2": {"Vzz_1e21_V_per_m2": 7.57, "asymmetry": 0.13, "isotope": "17O", "quadrupole_coupling_size_MHz": 4.69, "highest_NQR_line_MHz": 1.4}, "O3": {"Vzz_1e21_V_per_m2": 9.04, "asymmetry": 0.58, "isotope": "17O", "quadrupole_coupling_size_MHz": 5.59, "highest_NQR_line_MHz": 1.59}}}, "structure": {"cell": {"a": 12.2, "b": 5.144, "c": 6.895, "beta": 105.63}, "sites": [["Ba", "4i", 0.3262, 0, 0.2853], ["Cu", "2a", 0, 0, 0], ["P", "4i", 0.3673, 0, 0.7985], ["O", "4i", 0.2455, 0, 0.6582], ["O", "4i", 0.4538, 0, 0.6767], ["O", "8j", 0.1216, 0.2559, 0.0626]], "relaxed_in": "r²SCAN", "starting_structure": "a calculated one from the Materials Project"}, "ground_state": {"method": "r²SCAN", "program": "dft", "energy_above_hull_meV_per_atom": 0, "magnetic_order": "antiferromagnetic"}, "notes_on_the_results": {"notes": ["By Löwdin's projections, Cu's d orbitals hold 9.27 electrons, and dxy + dx²−y² − (dxz + dyz)/2 − dz² is −0.60, with z along the axis of Vzz. These counts move charge from anions to cations, so they compare only between sites with like neighbours, and to about 0.03 electron. A positive imbalance makes Vzz more positive, but uneven p orbitals, which aren't counted, often outweigh it.", "Where the asymmetry is near 1, Vzz's sign and axis say little.", "The remaining notes are on the crystal's structure and ground state.", "Without a U, the gap in r²SCAN of a compound with moments on an open d shell can be several times too narrow."]}, "run_times": {"this_property": ["r²SCAN single point with electric field gradients (26 atoms, 120 k-points, spin-polarised): 19 s on 16 vCPUs (AMD EPYC).", "r²SCAN single point (26 atoms, 120 k-points, spin-polarised): 30 s on 16 vCPUs (AMD EPYC).", "Together these used 13 vCPU-minutes."]}}